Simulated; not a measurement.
{"formula": "TlTaS3", "space_group": "Pnma", "property": "point defect", "of": {"defect": "interstitial H"}, "method": {"name": "HSE06 supercell at one k-point, with the atoms held where r²SCAN left them after a search in PBEsol, and corrected for its size", "program": "VASP 6.6.1, with our DFT code for the band gap and the permittivities, and pydefect 0.10.1 for the correction", "known_error": "Hydrogen's levels were 0.09 eV from measured ones on average in eight semiconductors."}, "notes": ["Charges from +1 to −1 were calculated, in a supercell of 60 atoms whose images lie 10.0 Å apart. There, at one mean-value k-point, away from Γ, VASP relaxed eleven defect structures with PBEsol, and then, with r²SCAN, the best at each charge that the defect held. A relaxation stops, often at its first step in the second functional, once it is predicted to gain under 4 meV more in the first or 8 meV in the second, and that gain is counted. One that runs out of steps may have up to 50 meV left. The size correction (after Kumagai and Oba) uses a static permittivity of 20 to over 200 by axis.", "Only its likeliest places were calculated, so a lower one may have been missed. Only the nearest neighbours are listed, so longer bonds may be left out.", "A shallow level's depth isn't the hybrid's own, since the model takes its mass and permittivity from the study in r²SCAN."], "caution": "Some of these results are doubtful; see the notes after them.", "values": {"host_band_gap_eV": 1.09, "stable_charges": [1, 0], "transition_levels": [{"charges": "+1/0", "above_valence_band_eV": 1.09, "below_conduction_band_eV": 0.0, "kind": "shallow donor"}]}, "structure": {"cell": {"a": 9.34, "b": 3.519, "c": 14.456}, "sites": [["Tl", "4c", 0.0253, 0.25, 0.1726], ["Ta", "4c", 0.3389, 0.25, 0.9305], ["S", "4c", 0.2461, 0.25, 0.7875], ["S", "4c", 0.3082, 0.25, 0.5], ["S", "4c", 0.479, 0.25, 0.0982]], "relaxed_in": "r²SCAN", "starting_structure": "a measured one from the Crystallography Open Database"}, "ground_state": {"method": "r²SCAN", "program": "our DFT code", "energy_above_hull_meV_per_atom": 0, "magnetic_order": "none"}, "notes_on_the_results": {"notes": ["VASP then ran HSE06 on two of the defect's structures and on the perfect cell, with the atoms held. Those are the states that were stable in r²SCAN or might become so, and the hybrid hasn't tested any other charge. The valence-band top is the perfect cell's highest level, moved by r²SCAN's step from its k-point to the true top, and the gap of 1.1 eV is HSE06's by our DFT code. These values leave out spin–orbit coupling, which hardly changes the ground state's gap.", "As the Fermi level rises through the gap, the defect's charge goes from +1 to 0. (+1/0) is shallow: no deeper state of its electron was found, and a hydrogen-like model with a calculated band mass of 0.73 free-electron masses binds it by under 0.01 eV. No negative state was found to be stable in the gap.", "Counting from the valence-band top, the study from r²SCAN's energies, in the same gap, has (+1/0) shallow, under 0.01 eV from the conduction-band bottom by a hydrogen-like model.", "At a charge of +1, it has 1 S at 1.39 Å.", "In HSE06 some of the charge is in a band at a charge of 0, so that state is left out.", "These further numbers aren't settled. A state at a charge of 0 isn't counted, since some of the charge is in a band. If it is counted, then by HSE06's own states, at +1 and 0, (+1/0) lies 0.29 eV inside the conduction band. The energy of so spread an electron depends on the cell. At its one k-point, the perfect crystal's lowest empty level lies 0.46 eV above the conduction-band bottom, and the electron gains up to 0.09 eV by exchange with itself.", "The remaining notes are on the crystal's structure and ground state.", "Without spin–orbit coupling, a narrow gap in r²SCAN of a compound of Sb, Te, Hg or Tl can be too wide as well as too narrow."]}, "run_times": {"this_property": ["Our DFT code, r²SCAN single point (20 atoms, 20 k-points): 9 s on 4 vCPUs (AMD EPYC).", "Our DFT code, r²SCAN single point (20 atoms, 84 k-points): 19 s on 4 vCPUs (AMD EPYC).", "Our DFT code, HSE06 single point with band energies (20 atoms, 32 k-points, bands at 3 k-points): 2.1 min on 32 vCPUs (AMD EPYC).", "Our DFT code, HSE06 single point (20 atoms, 32 k-points): 93 s on 32 vCPUs (AMD EPYC).", "Our DFT code, r²SCAN single point with band energies (20 atoms, 48 k-points, bands at 4 k-points): 17 s on 4 vCPUs (AMD EPYC).", "Our DFT code, r²SCAN DFPT Γ-point phonons, permittivity and Born charges with their ground state (20 atoms, 84 k-points, 384-point k-mesh for the density and further k-points of its own for the field's response): 4.6 min on 16 vCPUs (AMD EPYC).", "Our DFT code, r²SCAN DFPT Γ-point phonons with their ground state (20 atoms, 330 k-points): 4.2 min on 16 vCPUs (AMD EPYC).", "pydefect, finite-size charge corrections, 14 runs: 3 to 4 s each on 4 vCPUs (AMD EPYC), summing to 54 s.", "Its runs, timed or not, include those on the perfect crystal, and the semilocal search for the defect's structures."]}}